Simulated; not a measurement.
{"formula": "W2N", "space_group": "P6_3/mmc", "property": "vacancy", "of": {"defect": "N vacancy", "charge": 0}, "method": {"name": "r²SCAN supercell, relaxed in a fixed cell", "program": "dft", "known_error": "In 25 pure metals the vacancy's energy was 0.3 eV from the measured one on average and up to 1.1 eV off; no alloy or metallic compound was checked, and of magnetic compounds only two oxides, whose O vacancies were 0.3 and 0.9 eV too high."}, "notes": ["It is in a supercell of 72 atoms that repeats every 9.9 Å.", "In the compound the chemical potential of N is at most its element's, and wherever it is lower, the vacancy costs less by as much.", "The values leave out spin–orbit coupling."], "structure": {"cell": {"a": 2.85, "c": 10.33}, "sites": [["W", "4f", "1/3", "2/3", 0.6118], ["N", "2c", "1/3", "2/3", 0.25]], "relaxed_in": "r²SCAN", "starting_structure": "a calculated one from the Alexandria database"}, "values": {"formation_energy_with_its_atom_put_in_its_element_eV": 3.32, "the_same_with_no_atom_moved_eV": 3.37, "element_as": "N₂ molecules", "change_of_net_moment_muB": 0.0}, "ground_state": {"method": "r²SCAN", "program": "dft", "energy_above_hull_meV_per_atom": 72, "magnetic_order": "none"}, "notes_on_the_results": {"notes": ["Relaxing moves the nearest atoms: 6 W by 0.01 Å inwards on average.", "A learned potential (PET-OMat) gave DFT its first guess, and found no other low minimum by pushing the atoms around this vacancy."]}, "run_times": {"this_property": ["The learned potential PET-OMat, relaxations of a supercell with a vacancy (71 atoms, 1 defect position): 26 s on 16 vCPUs (AMD EPYC).", "r²SCAN relaxation in a fixed cell, 2 runs (3×3×3 k-mesh): 37 s (72 atoms, 4 steps) and 41 s (71 atoms, 5 steps) on 16 vCPUs (AMD EPYC).", "r²SCAN single point, 4 runs (71 atoms): from 30 s (3×3×3 k-mesh) to 1.9 min (6×6×6 k-mesh) on 16 vCPUs (AMD EPYC), summing to 4.5 min.", "r²SCAN single point, 2 runs (6 atoms): 5 s (324 k-points) and 10 s (2,592 k-points) on 4 vCPUs (AMD EPYC).", "Together these used 1.7 vCPU-hours.", "Its runs, timed or not, include those on the perfect crystal, but not any shared ones behind its element's energy."]}}